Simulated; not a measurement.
{"formula": "AgGeSbO5", "space_group": "C2/c", "property": "point defect", "of": {"defect": "Ge vacancy"}, "method": {"name": "r²SCAN supercell at one k-point, searched from several starting structures in PBEsol, corrected for its size, and set against HSE06's band edges", "program": "VASP 6.6.1, with our DFT code for the band edges and the permittivity, and pydefect 0.10.1 for the correction"}, "notes": ["Charges from +2 to −4 were calculated, in a supercell of 80 atoms whose images lie 10.3 Å apart. There, at one mean-value k-point, away from Γ, VASP relaxed 49 defect structures with PBEsol, and then, with r²SCAN, the best at each charge that the defect held. A relaxation stops, often at its first step in the second functional, once it is predicted to gain under 4 meV more in the first or 8 meV in the second, and that gain is counted. One that runs out of steps may have up to 50 meV left. The size correction (after Kumagai and Oba) uses a static permittivity of 9.2 to 12.0 by axis.", "At a charge of −2 or above, the vacancy's holes can bond the anions around it in many ways. So further starting structures brought those anions together, or moved one towards the empty site. The most promising new structures, if any, were also relaxed in r²SCAN, and count where it finds them clearly lower. A still lower one isn't ruled out.", "O₂ is taken as no richer than at 1000 K and 1 bar, and all else is at 0 K.", "The remaining notes are on the crystal's structure and ground state.", "r²SCAN puts Cu's and Ag's filled d levels too high, so such a compound's gap is typically 0.8 to 1.5 eV too narrow, and can close."], "caution": "Some of these results are doubtful; see the notes after them.", "structure": {"cell": {"a": 6.84, "b": 8.999, "c": 7.301, "beta": 115.1}, "sites": [["Ag", "4e", 0, 0.3361, 0.25], ["Ge", "4e", 0, 0.6876, 0.25], ["Sb", "4a", 0, 0, 0], ["O", "4e", 0, 0.0754, 0.25], ["O", "8f", 0.1061, 0.2003, 0.6164], ["O", "8f", 0.1964, 0.4319, 0.9195]], "relaxed_in": "r²SCAN", "starting_structure": "a calculated one from the Alexandria database"}, "values": {"host_band_gap_eV": 2.1, "stable_charges": null, "transition_levels": [{"charges": "0/-1", "above_valence_band_eV": null, "below_conduction_band_eV": null}, {"charges": "-1/-2", "above_valence_band_eV": null, "below_conduction_band_eV": null}], "formation_energy_with_fermi_level_at_valence_band_top_eV": {"0": null, "-1": null, "-2": null, "-4": 12.23}, "formation_energy_with_fermi_level_in_mid_gap_eV": null, "growth_for_these_energies": {"favours_the_defect": "most", "chemical_potentials_from_elements_at_0_K_eV": {"Ge": -3.25}, "in_equilibrium_with": ["the phases into which the crystal would decompose, in its place", "O₂ gas at 1000 K and 1 bar", "solid GeO₂ from the Materials Project"]}, "opposite_growth": {"chemical_potentials_from_elements_at_0_K_eV": {"Ge": -2.94}, "in_equilibrium_with": ["the phases into which the crystal would decompose, in its place", "elemental Ag", "solid GeO₂ from the Materials Project", "solid AgSbO₃ from the Materials Project", "solid SbO₂ from the Materials Project"], "adds_to_formation_energy_eV": 0.31}, "unpaired_electrons": {"-1": 3, "-2": 2}}, "ground_state": {"method": "r²SCAN", "program": "our DFT code", "energy_above_hull_meV_per_atom": 17, "magnetic_order": "none"}, "notes_on_the_results": {"notes": ["Aligned by the mean electrostatic potential, HSE06's valence-band top lies 0.96 eV below r²SCAN's, and its conduction-band bottom 0.36 eV above r²SCAN's, whose gap is 0.79 eV with the supercell's settings. These values leave out spin–orbit coupling, which narrows the ground state's gap by 0.05 eV. Unless it is said below, a deep level stays put while those edges move, so its depth changes by that edge's shift.", "The level (0/−1) isn't given: a further hole may well be held like the one before it, but this method can't show how deeply.", "At a charge of −2, with two unpaired electrons, one Ag atom nearby moves 1.3 Å towards the site, and then has 4 O at 2.14 to 2.57 Å, while one other Ag atom moves 1.3 Å towards the site. At a charge of −1, with three unpaired electrons, one Ag atom nearby moves 1.3 Å towards the site, and then has 4 O at 2.14 to 2.57 Å, while one other Ag atom moves 1.3 Å towards the site. At a charge of +1, with one unpaired electron and 80% of the atoms' spin on four O and four Ag, one O atom nearby moves 1.6 Å, and then has 1 O at 1.39 Å.", "These energies put the crystal 17 meV per atom above its competing phases of other formulas, which is within the functional's error, so it is taken as level with them, which narrows the chemical potentials' range or fixes them.", "The following capture's numbers are only for information, and aren't settled, since the energy of one of its two charges isn't. At a charge of −2 the defect can capture a hole from the valence-band top, which frees 1.70 eV. The energy that the atoms then give to phonons is uncertain, since before they move the captured carrier may lie partly in a band, so it isn't given, and nor is what follows from it. Any error in HSE06's gap passes into these energies. The hole is taken from its band's edge, though by this method it first traps itself in this crystal, by 0.65 eV, which would lower the zero-phonon line by as much.", "This method gives each carrier all of its band edge's move from r²SCAN to HSE06, or none of it, though a carrier may really take a part. Carriers that several atoms near the defect share are given none, which may leave the calculated state too low at a charge of +1, 0, −1, −2 and −3. So the energy at a charge of +1, 0, −1, −2 or −3 turns on that, and isn't settled. That leaves the list of stable charges, the formation energy in mid-gap and the levels (+1/−1) and (−1/−2) unsettled.", "These further numbers aren't settled. By r²SCAN's own states, at +2, +1, 0, −1, −2, −3 and −4, (0/−1) lies 0.21 eV inside the valence band.", "Whether a charge more positive than 0 is stable isn't known, since that turns on an energy that this method can't give.", "These numbers aren't settled, and are only for information. The charges that came out stable are +1, −1 and −2. With the Fermi level at the valence-band top, the formation energy came out at 5.88 eV at a charge of +2, 4.64 eV at +1, 5.25 eV or less at 0, 5.48 eV at −1, 7.18 eV at −2 and 9.45 eV at −3. A bound isn't a run's energy, but that of the next charge with a weakly bound carrier added. Counted from the valence-band top, the runs put the level (+1/−1) at 0.42 eV and the level (−1/−2) at 1.70 eV. In mid-gap the formation energy came out at 4.43 eV.", "The size correction reaches 3.4 eV, so the energy at a charge of −4 is less sure. Each charge's spin was chosen at a k-point that splits degenerate levels, and in PBEsol unless another came close there, so a higher one may be the true one. Only the nearest neighbours are listed, so longer bonds may be left out."], "on_the_method": {"known_error": "This sort of defect wasn't checked systematically, but donors' levels deeper than 0.1 eV were 0.4 eV from measured ones on average, and anion vacancies' 0.6 eV; formation energies were 0.5 eV off for Schottky and Frenkel pairs, nearly all in halides, and a like calculation of neutral oxygen vacancies was 0.8 eV off."}}, "run_times": {"this_property": ["Our DFT code, r²SCAN single point (16 atoms, 48 k-points): 9 s on 4 vCPUs (Intel Xeon).", "Our DFT code, HSE06 single point with band energies (16 atoms, 84 k-points, bands at 2 k-points): 87 s on 16 vCPUs (AMD EPYC).", "Our DFT code, r²SCAN single point with band energies (16 atoms, 100 k-points, bands at 4 k-points): 13 s on 4 vCPUs (Intel Xeon).", "Our DFT code, r²SCAN DFPT Γ-point phonons, permittivity and Born charges with their ground state (16 atoms, 120 k-points, further k-points of its own for the field's response): 1.9 min on 16 vCPUs (AMD EPYC).", "pydefect, finite-size charge corrections, 43 runs: 2 to 4 s each on 4 vCPUs, summing to 1.7 min.", "Its runs, timed or not, include those on the perfect crystal, and any on an element, but not those behind its hull of competing phases."]}}